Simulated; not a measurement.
{"formula": "Ca2RhAl3", "space_group": "P6_3/mmc", "property": "surface energy and work function", "of": {"face": "(1 0 -1 0)", "termination": "Ca2Al, with 2 Al at 0.82 Å beneath it as cut"}, "method": {"name": "r²SCAN on a slab", "program": "dft", "known_error": "In our r²SCAN tests, work functions were 0.2 eV too low on average and up to 0.7 (37 faces of 16 crystals), and five elements' mean surface energies within 21% of measurement; compounds' are untested."}, "notes": ["The surface stress is rough: in our test on one face of a metal, it went from 0.8 to 1.9 N/m with the mesh and the thickness.", "The cut breaks 24.5 Ca–Al (3.16 to 3.27 Å), 8.2 Al–Al (2.90 Å), 8.2 Ca–Ca (3.36 Å) and 8.2 Ca–Rh (3.25 Å) bonds per nm², for the two new faces together.", "The slab is bare and stoichiometric. A learned potential (PET-OMat) chose its cut and starting positions, from which r²SCAN relaxed it. A reconstruction may have been missed, and no other thickness was tried."], "structure": {"cell": {"a": 5.568, "c": 8.801}, "sites": [["Ca", "4f", "1/3", "2/3", 0.0551], ["Rh", "2a", 0, 0, 0], ["Al", "6h", 0.8402, 0.6804, 0.25]], "relaxed_in": "r²SCAN", "starting_structure": "a calculated one from the Open Quantum Materials Database", "slab": {"atoms": 36, "thickness_A": 14.5, "surface_cell": {"a": 5.57, "b": 8.8, "gamma": 90.0}}}, "values": {"surface_energy_J_per_m2": 0.96, "work_function_eV": 2.9, "tensile_surface_stress_averaged_over_directions_N_per_m": 1.3, "outer_atoms_move_out_from_slab_middle_A": {"Al": -0.05, "Ca": 0.05}}, "ground_state": {"method": "r²SCAN", "program": "dft", "energy_above_hull_meV_per_atom": 1, "magnetic_order": "none"}, "run_times": {"this_property": ["The learned potential PET-OMat, first guess at the structure, which DFT may not use (12 atoms): 9 s on 4 vCPUs (AMD EPYC).", "The learned potential PET-OMat, screening and relaxations of candidate slabs, 3 runs (at most 112 atoms): from 57 s (1 face) to 4.8 min (12 faces) on 16 vCPUs (AMD EPYC), summing to 7.2 min.", "r²SCAN relaxation in a fixed cell, 6 runs (cell with vacuum): from 19 s (24 atoms, 49 k-points, 4 steps) to 2.7 min (72 atoms, 16 k-points, 5 steps) on 16 vCPUs, summing to 9.0 min.", "r²SCAN single point, 10 runs: from 20 s (24 atoms, 100 k-points, cell with vacuum) to 2.3 min (72 atoms, 30 k-points, cell with vacuum) on 16 vCPUs, summing to 11 min.", "r²SCAN single point (12 atoms, 800 k-points): 19 s on 4 vCPUs (AMD EPYC).", "Together these used 7.2 vCPU-hours.", "These runs were for 6 cuts of its faces together."]}}